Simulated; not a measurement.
{"material": "amorphous SiO₂/largely crystalline HfO₂ with an oxide layer of 50% Nb and 50% W", "family": "dipole layers between amorphous silica and largely crystalline hafnia", "design": {"dopant": "W", "codopant": "Nb", "share": 50}, "added_cations_1e14_per_cm2": {"Nb": 3.63, "W": 3.63}, "method": "Learned potentials made this structure. NEP89 quenched the two films, and PET-MAD relaxed them, and then, with every mass set to 25 u, melted the middle of the stack at 5000 K, held it at 3200 K for 4.5 ps, cooled it to 1400 K in 9 ps and then to 100 K, and relaxed it. r²SCAN at 500 eV (PAW, Γ point, dipole correction) then relaxed it for up to 12 steps, towards 0.12 eV/Å. Atoms tagged 0 stayed where the potentials put them, and those tagged 2 moved as one body. The undoped stacks' and crystalline oxides' values were calculated beforehand in the DFT code, with the same PAW files. A threshold shift is the vacuum step of a blank, which is the same stack with a layer of HfO₂, less this stack's.", "check_against_measurements": "This method missed its check: for six elements, differences between mean shifts were 0.32 V off, where 0.25 was allowed and predicting no change gives 0.44. That supports a large change's direction, and not its size. The other quantities are unchecked. No measured shift was compared for Nb. No measured shift was compared for W.", "limits": "There is no silicon channel, gate metal or fixed charge, and the layer was put at the interface by hand. The potentials have no explicit long-range electrostatics. PET-MAD's energies favour large dipoles more than r²SCAN's do, so it probably exaggerates differences between layers. The slab's free faces can set its gap. The melt's height is fixed by an assumed volume for each oxide, which the added thickness mostly repeats.", "note": "This is one small glass. Its step scatters from glass to glass by 0.6 to 1.2 V, depending on the layer, so only the mean of many is a prediction. A state's shares are as the DFT code divides it among the atoms, and another division would give other shares.", "zero_of_the_shifts": "The blank only adds HfO₂ to HfO₂, which should shift nothing, yet its vacuum step lies 0.26 ± 0.05 V from that of the stack with no layer, for an unknown cause. So the zero of these shifts is unsure by about that much, and those from the blank were mostly more negative than the measured ones. This layer's mean shift is negative from the blank and positive from the stack with no layer, so the calculation doesn't show which way it moves a threshold.", "threshold_shift_of_all_cells_V": {"mean": -0.251, "standard_error": 0.067, "cells": 125, "mean_from_the_stack_with_no_layer": 0.015}, "r2SCAN": {"vacuum_step_hafnia_less_silica_eV": -1.426, "slab_gap_eV": 3.429, "highest_filled_state_shares": {"O": 0.95, "Si": 0.0, "Hf": 0.04, "Nb": 0.0, "W": 0.0}, "lowest_empty_state_shares": {"O": 0.34, "Si": 0.01, "Hf": 0.03, "Nb": 0.32, "W": 0.3}, "threshold_shift_V": 0.63, "largest_force_left_eV_per_angstrom": 0.117, "dopants": {"Nb": {"effective_coordination_number": 4.92, "oxygen_bond_angstrom": 1.924, "share_of_its_oxygens_on_Si": 0.29, "share_of_its_oxygens_on_Hf": 0.38}, "W": {"effective_coordination_number": 4.58, "oxygen_bond_angstrom": 1.835, "share_of_its_oxygens_on_Si": 0.11, "share_of_its_oxygens_on_Hf": 0.32}}, "Si_O_Si_bridges": 44, "oxygens_on_one_Si": 8, "O_O_bonds": 0}, "structure_from_the_learned_potentials": {"cell_angstrom": [10.5, 10.5, 30.0], "elements": "O Si O O Si O O O Si O O O Si Si O O Si O O Si Si Si O O O O O O O Si Si O O Si O Si Si O Si O O O O O O O Si O O Si O Si O Si O Si O O O Si O O O Si O O Si Si O O O O O O Hf O O Hf O Hf O Hf O O Hf O O O O O O Hf O O Hf Hf O O Hf O Hf O O O O O O Hf Hf Hf O Hf O Hf Hf O Hf O O O O Hf O O O Hf Hf O O Hf O O O Hf O O Hf O O O Hf O O O O O Nb W Nb O O O O O O O O W O O W O Nb O O O W O O O Nb O O O", "tags": "111010011110011110000000011011011100110100001000111110100110100100001011222122221211212122112121111122112111112221121122112212211222121112221221111111111111111111111111111111", "positions_angstrom": [[9.39, 9.602, 10.366], [10.09, 0.147, 11.382], [5.985, 6.194, 9.036], [5.727, 4.44, 7.249], [2.936, 8.269, 10.809], [9.86, 3.636, 5.849], [4.069, 10.345, 7.588], [0.123, 5.997, 12.15], [1.496, 0.333, 13.493], [6.838, 3.854, 9.613], [2.645, 5.5, 13.412], [3.89, 1.062, 5.245], [5.192, 7.603, 6.033], [6.111, 0.732, 10.82], [0.791, 4.918, 9.86], [3.249, 5.704, 9.054], [1.667, 6.114, 9.185], [2.062, 2.992, 5.598], [9.553, 6.292, 6.007], [6.739, 4.906, 8.406], [4.602, 10.347, 6.042], [10.162, 10.208, 6.475], [0.714, 2.523, 7.785], [4.682, 3.587, 5.161], [3.867, 2.398, 7.504], [5.68, 7.024, 11.926], [2.454, 1.271, 12.563], [0.279, 1.008, 5.678], [8.891, 2.32, 8.921], [8.524, 8.658, 9.356], [3.622, 2.554, 5.884], [1.691, 7.496, 10.082], [4.822, 1.104, 11.723], [6.822, 8.182, 11.74], [6.201, 0.14, 6.21], [4.479, 6.776, 8.877], [1.078, 5.179, 13.243], [0.281, 1.259, 10.34], [4.22, 1.172, 8.53], [3.178, 1.526, 9.754], [7.399, 4.626, 5.273], [4.439, 8.884, 5.335], [8.222, 4.952, 7.72], [5.248, 6.187, 5.238], [5.652, 0.938, 9.26], [1.017, 6.368, 7.714], [5.783, 4.693, 5.656], [9.318, 7.638, 8.343], [0.452, 1.257, 14.317], [10.496, 4.612, 11.245], [2.857, 9.848, 10.858], [3.289, 0.857, 11.246], [0.677, 9.938, 12.378], [8.778, 4.847, 6.173], [6.461, 9.718, 11.303], [7.301, 9.563, 6.712], [8.658, 9.953, 5.934], [8.529, 8.433, 15.872], [3.194, 7.746, 12.319], [10.303, 7.266, 7.098], [7.332, 1.773, 10.993], [10.142, 0.188, 8.029], [4.367, 7.405, 7.403], [8.053, 2.947, 10.15], [7.586, 9.566, 8.315], [0.325, 8.695, 6.444], [10.347, 1.604, 8.796], [0.586, 2.57, 6.17], [9.068, 3.896, 11.006], [6.732, 8.081, 6.31], [7.76, 7.729, 10.482], [4.264, 7.965, 9.926], [8.787, 9.479, 22.825], [5.287, 6.756, 23.024], [1.788, 8.23, 24.41], [1.563, 4.508, 19.408], [3.529, 1.834, 24.834], [0.034, 0.394, 23.304], [5.28, 4.227, 22.827], [0.034, 5.643, 23.31], [6.12, 9.587, 15.468], [5.289, 8.23, 24.414], [9.961, 2.858, 20.687], [10.444, 10.492, 21.174], [7.035, 0.392, 23.311], [0.149, 5.44, 21.233], [7.033, 1.832, 24.839], [6.988, 5.671, 21.134], [0.037, 9.525, 24.777], [1.785, 6.756, 23.022], [7.218, 3.215, 20.589], [7.107, 7.025, 19.298], [1.784, 1.506, 23.018], [6.342, 4.276, 15.828], [8.781, 2.979, 24.415], [1.949, 6.514, 20.351], [4.89, 2.501, 20.087], [3.527, 5.301, 16.427], [4.432, 6.914, 17.341], [3.579, 5.29, 21.169], [1.782, 2.978, 24.411], [7.04, 9.526, 24.787], [9.118, 0.845, 12.488], [3.336, 0.942, 16.935], [3.537, 7.086, 24.834], [0.606, 5.704, 17.325], [9.417, 3.327, 14.882], [5.364, 4.36, 20.617], [8.683, 9.597, 20.584], [6.761, 1.515, 19.59], [0.034, 1.831, 24.835], [3.535, 5.643, 23.309], [8.786, 6.756, 23.023], [1.761, 9.693, 20.625], [1.292, 3.288, 20.924], [8.784, 1.509, 23.021], [9.061, 9.844, 17.273], [8.551, 8.407, 18.782], [3.539, 9.528, 24.785], [0.038, 7.084, 24.838], [5.33, 0.074, 19.2], [8.826, 4.46, 20.72], [5.292, 9.477, 22.829], [5.285, 1.505, 23.025], [7.005, 8.322, 20.844], [8.788, 8.23, 24.411], [7.034, 5.641, 23.312], [2.512, 9.944, 18.76], [3.439, 8.42, 16.624], [3.534, 0.392, 23.308], [7.025, 4.274, 24.788], [1.791, 9.477, 22.824], [0.471, 9.867, 17.054], [5.281, 2.98, 24.413], [7.178, 0.339, 21.208], [0.691, 8.045, 20.229], [3.585, 1.256, 18.994], [8.776, 4.229, 22.83], [7.039, 7.082, 24.839], [1.782, 4.227, 22.828], [5.004, 9.108, 20.672], [0.027, 4.274, 24.784], [3.53, 4.277, 24.785], [6.442, 7.159, 16.842], [8.537, 5.587, 16.245], [1.968, 1.679, 20.081], [4.312, 6.43, 13.133], [6.602, 4.076, 14.038], [2.363, 9.938, 16.637], [3.628, 0.106, 21.186], [8.399, 5.418, 18.96], [0.434, 5.365, 14.697], [5.101, 4.553, 13.133], [6.816, 2.614, 17.863], [7.2, 2.414, 13.733], [5.883, 5.165, 18.698], [7.751, 5.236, 13.552], [6.888, 8.111, 15.199], [8.595, 0.657, 15.784], [5.116, 7.066, 14.657], [10.089, 4.687, 16.231], [2.217, 9.995, 14.679], [7.403, 4.31, 17.527], [8.451, 0.421, 18.945], [9.198, 3.524, 17.465], [3.229, 8.078, 20.858], [2.345, 4.523, 17.591], [2.889, 6.33, 18.57], [7.323, 8.231, 13.336], [3.405, 3.218, 18.155], [9.096, 1.621, 14.288], [5.212, 7.74, 19.09], [1.269, 3.475, 16.57], [0.849, 3.768, 12.391]]}, "structure_after_r2SCAN": {"cell_angstrom": [10.5, 10.5, 30.0], "elements": "O Si O O Si O O O Si O O O Si Si O O Si O O Si Si Si O O O O O O O Si Si O O Si O Si Si O Si O O O O O O O Si O O Si O Si O Si O Si O O O Si O O O Si O O Si Si O O O O O O Hf O O Hf O Hf O Hf O O Hf O O O O O O Hf O O Hf Hf O O Hf O Hf O O O O O O Hf Hf Hf O Hf O Hf Hf O Hf O O O O Hf O O O Hf Hf O O Hf O O O Hf O O Hf O O O Hf O O O O O Nb W Nb O O O O O O O O W O O W O Nb O O O W O O O Nb O O O", "tags": "111010011110011110000000011011011100110100001000111110100110100100001011222122221211212122112121111122112111112221121122112212211222121112221221111111111111111111111111111111", "positions_angstrom": [[9.382, 9.612, 10.353], [10.104, 0.154, 11.347], [5.986, 6.196, 9.034], [5.727, 4.44, 7.249], [2.937, 8.293, 10.788], [9.86, 3.636, 5.849], [4.069, 10.345, 7.588], [0.124, 6.049, 12.045], [1.519, 0.358, 13.415], [6.834, 3.856, 9.612], [2.681, 5.555, 13.262], [3.89, 1.062, 5.245], [5.192, 7.603, 6.033], [6.11, 0.744, 10.792], [0.802, 4.901, 9.822], [3.256, 5.702, 9.058], [1.676, 6.113, 9.178], [2.062, 2.992, 5.598], [9.553, 6.292, 6.007], [6.739, 4.906, 8.406], [4.602, 10.347, 6.042], [10.162, 10.208, 6.475], [0.714, 2.523, 7.785], [4.682, 3.587, 5.161], [3.867, 2.398, 7.504], [5.681, 7.072, 11.887], [2.425, 1.332, 12.478], [0.279, 1.008, 5.678], [8.883, 2.302, 8.913], [8.53, 8.665, 9.338], [3.622, 2.554, 5.884], [1.7, 7.492, 10.079], [4.817, 1.081, 11.701], [6.839, 8.202, 11.672], [6.201, 0.14, 6.21], [4.479, 6.776, 8.877], [1.103, 5.276, 13.144], [0.305, 1.264, 10.323], [4.22, 1.172, 8.53], [3.179, 1.55, 9.732], [7.399, 4.626, 5.273], [4.439, 8.884, 5.335], [8.222, 4.952, 7.72], [5.248, 6.187, 5.238], [5.66, 0.965, 9.236], [1.017, 6.368, 7.714], [5.783, 4.693, 5.656], [9.318, 7.638, 8.343], [0.499, 1.269, 14.272], [10.494, 4.629, 11.204], [2.833, 9.872, 10.802], [3.286, 0.871, 11.206], [0.685, 9.938, 12.337], [8.778, 4.847, 6.173], [6.469, 9.725, 11.23], [7.301, 9.563, 6.712], [8.658, 9.953, 5.934], [8.688, 8.578, 15.673], [3.228, 7.833, 12.315], [10.303, 7.266, 7.098], [7.324, 1.783, 10.983], [10.142, 0.188, 8.029], [4.367, 7.405, 7.403], [8.051, 2.947, 10.134], [7.586, 9.566, 8.315], [0.325, 8.695, 6.444], [10.347, 1.604, 8.796], [0.586, 2.57, 6.17], [9.075, 3.893, 10.98], [6.732, 8.081, 6.31], [7.773, 7.716, 10.44], [4.263, 7.977, 9.911], [8.892, 9.692, 22.536], [5.393, 6.969, 22.736], [1.894, 8.443, 24.121], [1.741, 4.643, 19.206], [3.635, 2.047, 24.545], [0.14, 0.607, 23.015], [5.386, 4.44, 22.539], [0.14, 5.856, 23.022], [6.25, 9.716, 15.33], [5.395, 8.442, 24.126], [10.077, 3.063, 20.424], [10.552, 10.691, 20.898], [7.141, 0.605, 23.022], [0.243, 5.681, 20.939], [7.139, 2.045, 24.55], [7.088, 5.871, 20.867], [0.143, 9.738, 24.488], [1.891, 6.969, 22.733], [7.351, 3.447, 20.184], [7.193, 7.25, 19.034], [1.89, 1.719, 22.729], [6.345, 4.513, 15.649], [8.887, 3.192, 24.126], [2.056, 6.702, 20.071], [5.003, 2.685, 19.846], [3.549, 5.461, 16.137], [4.57, 7.008, 17.084], [3.711, 5.514, 20.899], [1.887, 3.191, 24.122], [7.146, 9.739, 24.498], [9.142, 0.884, 12.434], [3.45, 1.11, 16.679], [3.643, 7.299, 24.545], [0.658, 5.837, 17.202], [9.547, 3.45, 14.749], [5.463, 4.552, 20.352], [8.78, 9.815, 20.329], [6.886, 1.702, 19.281], [0.14, 2.044, 24.546], [3.641, 5.856, 23.02], [8.892, 6.969, 22.734], [1.868, 9.882, 20.352], [1.414, 3.404, 20.674], [8.89, 1.722, 22.733], [9.232, 9.985, 17.077], [8.687, 8.596, 18.568], [3.645, 9.741, 24.497], [0.144, 7.296, 24.55], [5.458, 0.259, 18.919], [8.952, 4.674, 20.429], [5.398, 9.69, 22.54], [5.391, 1.718, 22.736], [7.092, 8.551, 20.578], [8.894, 8.443, 24.123], [7.14, 5.854, 23.024], [2.708, 10.09, 18.521], [3.629, 8.562, 16.44], [3.64, 0.605, 23.019], [7.131, 4.487, 24.5], [1.897, 9.69, 22.536], [0.628, 10.022, 16.871], [5.387, 3.193, 24.125], [7.291, 0.578, 20.934], [0.823, 8.247, 19.895], [3.722, 1.443, 18.73], [8.882, 4.442, 22.542], [7.145, 7.295, 24.551], [1.888, 4.44, 22.539], [5.094, 9.296, 20.39], [0.133, 4.487, 24.496], [3.636, 4.49, 24.497], [6.633, 7.334, 16.754], [8.578, 5.669, 16.031], [2.056, 1.819, 19.775], [4.345, 6.514, 13.118], [6.643, 4.204, 13.887], [2.528, 10.063, 16.462], [3.74, 0.317, 20.904], [8.463, 5.648, 18.7], [0.498, 5.562, 14.596], [5.125, 4.656, 12.993], [6.818, 2.762, 17.53], [7.276, 2.544, 13.642], [5.929, 5.349, 18.436], [7.797, 5.346, 13.368], [7.025, 8.237, 15.083], [8.627, 0.811, 15.674], [5.223, 7.149, 14.638], [10.161, 4.806, 16.098], [2.327, 10.013, 14.516], [7.449, 4.47, 17.332], [8.571, 0.616, 18.686], [9.249, 3.678, 17.353], [3.322, 8.269, 20.622], [2.445, 4.676, 17.36], [3.011, 6.472, 18.301], [7.408, 8.268, 13.225], [3.555, 3.4, 17.878], [9.167, 1.74, 14.187], [5.286, 7.91, 18.849], [1.333, 3.616, 16.385], [0.85, 3.828, 12.37]]}, "run_times": ["melt and quench of 2 cells with the learned potential PET-MAD, 64 runs (174 atoms): 2,181 to 5,642 s each on 4 vCPUs (AMD EPYC, Intel Xeon).", "r²SCAN relaxation, 128 runs (174 atoms): 111 to 949 s each on 16 vCPUs (AMD EPYC, Intel Xeon).", "HSE06 single point, 4 runs (174 atoms): 442 to 530 s each on 16 vCPUs (AMD EPYC)."]}